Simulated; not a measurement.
{"formula": "LiHfAu", "space_group": "P4/nmm", "property": "electric field gradients and quadrupole couplings", "method": {"name": "r²SCAN", "program": "dft", "known_error": "These runs use's own PAW data, which differ from the ground state's."}, "notes": ["The gradients are for atoms at rest. Vzz is the tensor's principal value of largest size. A coupling is the size of eQVzz/h, for the isotope's tabulated quadrupole moment Q (Stone, IAEA, INDC(NDS)-0833, 2021).", "Spin–orbit coupling is left out, which can move the gradients at and beside Hf and Au. In our tests it moved some heavy elements' by next to nothing, and Bi's in Bi₂Se₃ by over half."], "caution": "Some of these results are doubtful; see the notes after them.", "values": {"sites": {"Li": {"Vzz_1e21_V_per_m2": -0.01}, "Hf": {"Vzz_1e21_V_per_m2": 11.7, "asymmetry": 0.0, "isotope": "177Hf", "quadrupole_coupling_size_MHz": 950, "highest_NQR_line_MHz": 204}, "Au": {"Vzz_1e21_V_per_m2": -14.8, "asymmetry": 0.0, "Vzz_axis": "along c (towards a neighbouring Li)", "isotope": "197Au", "quadrupole_coupling_size_MHz": 195, "highest_NQR_line_MHz": 97.7}}}, "structure": {"origin_choice": 2, "cell": {"a": 3.333, "c": 9.563}, "sites": [["Li", "2c", 0.25, 0.25, 0.0718], ["Hf", "2c", 0.25, 0.25, 0.397], ["Au", "2c", 0.25, 0.25, 0.774]], "relaxed_in": "r²SCAN", "starting_structure": "a guess, made by putting other elements into another crystal's structure, and relaxing or resizing it with learned potentials"}, "ground_state": {"method": "r²SCAN", "program": "dft", "energy_above_hull_meV_per_atom": 0, "magnetic_order": "none"}, "notes_on_the_results": {"notes": ["By Löwdin's projections in the DFT code, Au's d orbitals hold 9.63 electrons, and dxy + dx²−y² − (dxz + dyz)/2 − dz² is −0.01, with z along the axis of Vzz. These counts move charge from anions to cations, so they compare only between sites with like neighbours, and to about 0.03 electron. A positive imbalance makes Vzz more positive, but uneven p orbitals, which aren't counted, often outweigh it.", "The gradient at Au is less sure than the known error says. Those of linear gold(I) were 11 to 38% too small, and those of square-planar gold(III) up to 1.9 mm/s off, most of all where the measured one is near zero.", "At Li and Hf, a coarser mesh of k-points may change the gradient by up to a quarter, or by 0.04 × 10²¹ V/m² where it is small.", "At Li the asymmetry comes out as 0.00, and 7Li's coupling and highest NQR line as 0.0058 and 0.0029 MHz. Only Vzz is given as a value, and it shows only that the gradient is near zero, since in a metal so small a one may be mostly the k-mesh's noise."]}, "run_times": {"this_property": ["r²SCAN single point with electric field gradients (6 atoms, 3,468 k-points): 80 s on 4 vCPUs (Intel Xeon).", "r²SCAN single point with electric field gradients on a coarser k-mesh as a check (6 atoms, 1,800 k-points): 23 s on 4 vCPUs (Intel Xeon).", "r²SCAN single point (6 atoms, 864 k-points): 28 s on 4 vCPUs (Intel Xeon).", "Together these used 8.7 vCPU-minutes."]}}